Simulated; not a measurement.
{"formula": "C6H8N2NiO4S", "space_group": "Cmcm", "property": "dielectric response", "method": {"name": "r²SCAN+rVV10 finite displacements for the vibrations and the Born charges, by forces and Berry phases, and HSE06 perturbation theory for the electronic permittivity, at 0 K, in its magnetic order and averaged over that order's domains", "program": "dft", "known_error": "In our tests of this method on magnetic insulators in which HSE06 gave a value, most of them with a U, the electronic permittivity was typically 5% from the measured one (12 crystals, whose mean errors reached 10%), and the static one typically 7% (15, many measured at room temperature, whose mean errors reached 21%), but no tested crystal was molecular or hydrogen-bonded."}, "notes": ["Perturbation theory here doesn't take r²SCAN with spin, so the electronic permittivity is HSE06's, on the same structure.", "Harmonic stretches of bonds to H lie several per cent above the real ones.", "Any group that turns in the real crystal, and would add to the static permittivity, is held here in one orientation.", "The indices and the reflectance, at normal incidence, hold well below the gap and above the vibrations, and the polarisability is by Clausius and Mossotti's relation. A single permittivity is a mean over directions, and the single index and the reflectance follow from the mean electronic permittivity. The principal indices are listed lowest first, and the birefringence is their spread.", "Tensors have x along a and y in the plane of a and b, and a Born tensor is that of the atom at its site's listed position, with a row for each direction of the field. An element's sites are numbered in the structure's order.", "The listed frequencies are harmonic, at Γ and transverse, with each degenerate set given once. Stability away from Γ wasn't calculated.", "The remaining notes are on the crystal's structure and ground state.", "Without a U, the gap in r²SCAN+rVV10 of a compound with moments on an open d shell can be several times too narrow.", "r²SCAN+rVV10 can choose the wrong magnetic order, or give one to a crystal that really has none."], "caution": "Some of these results are doubtful; see the notes after them.", "structure": {"cell": {"a": 6.426, "b": 7.149, "c": 16.232}, "sites": [["N", "8f", 0, 0.1974, 0.1502], ["H", "16h", 0.1283, 0.2799, 0.1565], ["H", "16h", 0.1678, 0.4084, 0.5654], ["Ni", "4c", 0, 1.0182, 0.25], ["C", "8f", 0, 0.1006, 0.0734], ["C", "16h", 0.1873, 0.0498, 0.0366], ["O", "8f", 0, 0.2414, 0.6771], ["O", "8g", 0.1829, 0.5064, 0.25], ["S", "4c", 0, 0.633, 0.25]], "relaxed_in": "r²SCAN+rVV10", "starting_structure": "a measured one from the Crystallography Open Database"}, "values": {"static_permittivity": 4.93, "electronic_permittivity": 3.12, "ionic_permittivity": 1.8, "refractive_index": 1.77, "principal_refractive_indices": [1.66, 1.776, 1.861], "birefringence": 0.201, "reflectance_below_the_gap": 0.077, "electronic_polarisability_Å3_per_formula_unit": 18.4, "static_permittivity_tensor": [[5.45, 0, 0], [0, 4.46, 0], [0, 0, 4.87]], "electronic_permittivity_tensor": [[3.15, 0, 0], [0, 2.75, 0], [0, 0, 3.46]], "born_charges_e": [{"site": "N", "mean": -0.89, "tensor": [[-0.44, 0, 0], [0, -0.59, -0.29], [0, -0.06, -1.66]]}, {"site": "H1", "mean": 0.37, "tensor": [[0.38, 0.03, 0.08], [0.08, 0.36, 0.11], [0.16, -0.03, 0.37]]}, {"site": "H2", "mean": 0.12, "tensor": [[0.04, -0.01, 0.02], [-0.01, 0.18, 0.04], [0.04, 0.01, 0.15]]}, {"site": "Ni", "mean": 2.06, "tensor": [[2.2, 0, 0], [0, 2.01, 0], [0, 0, 1.98]]}, {"site": "C1", "mean": 0.43, "tensor": [[-0.05, 0, 0], [0, 0.19, 0.48], [0, 0.66, 1.16]]}, {"site": "C2", "mean": -0.12, "tensor": [[0.03, -0.02, -0.16], [0.09, -0.17, 0.03], [0.19, -0.03, -0.23]]}, {"site": "O1", "mean": -1.54, "tensor": [[-1.08, 0, 0], [0, -1.89, -0.33], [0, -0.27, -1.66]]}, {"site": "O2", "mean": -1.66, "tensor": [[-2.44, 0.78, 0], [0.74, -1.6, 0], [0, 0, -0.95]]}, {"site": "S", "mean": 3.8, "tensor": [[4.01, 0, 0], [0, 4.29, 0], [0, 0, 3.08]]}], "infrared_active_frequencies_cm-1": [97, 99, 133, 155, 157, 170, 177, 216, 221, 307, 351, 385, 404, 420, 499, 550, 556, 574, 577, 652, 712, 766, 776, 866, 868, 970, 980, 1048, 1052, 1064, 1075, 1091, 1092, 1104, 1127, 1158, 1249, 1252, 1396, 1486, 1543, 1549, 1608, 1614, 3180, 3180, 3183, 3420, 3423, 3496], "permittivity_that_each_adds": [0.38, 0.06, 0.02, 0.15, 0.02, 0.09, 0.0, 0.05, 0.36, 0.01, 0.13, 0.02, 0.01, 0.0, 0.01, 0.01, 0.0, 0.03, 0.04, 0.05, 0.03, 0.01, 0.0, 0.0, 0.01, 0.0, 0.0, 0.03, 0.0, 0.08, 0.07, 0.05, 0.02, 0.01, 0.03, 0.0, 0.0, 0.0, 0.0, 0.0, 0.01, 0.0, 0.0, 0.01, 0.0, 0.0, 0.0, 0.0, 0.0, 0.0], "other_optical_frequencies_cm-1": [27, 57, 89, 89, 95, 119, 155, 160, 161, 162, 177, 190, 197, 219, 298, 301, 327, 327, 391, 393, 407, 407, 419, 476, 493, 495, 500, 504, 578, 581, 646, 649, 651, 693, 701, 717, 742, 744, 832, 832, 857, 860, 966, 967, 970, 980, 1077, 1078, 1088, 1097, 1114, 1122, 1150, 1150, 1163, 1212, 1213, 1263, 1265, 1353, 1356, 1395, 1484, 1609, 1613, 1633, 1634, 1652, 1653, 3172, 3172, 3183, 3194, 3194, 3421, 3423, 3494, 3494, 3496], "highest_polar_longitudinal_frequency_cm-1": 3501}, "ground_state": {"method": "r²SCAN+rVV10", "program": "dft", "energy_above_hull_meV_per_atom": 160, "magnetic_order": "antiferromagnetic"}, "notes_on_the_results": {"notes": ["Of the 1.80 that the ions add to the mean permittivity, 0.38 comes from the vibration at 97 cm⁻¹ (kinetic energy 46% O, 30% C and 11% S), 0.36 from that at 221 cm⁻¹ (50% Ni, 33% O and 11% S) and 0.15 from that at 155 cm⁻¹ (38% O, 30% C and 21% S). The polar vibrations' mean frequency, weighted by what each adds and taken over inverse squares, is 163 cm⁻¹.", "The lowest optical vibration's kinetic energy is 29% Ni, 23% O, 19% N, 12% C and 11% S, and the highest one's 91% H.", "The lowest vibration at Γ, at 27 cm⁻¹, is too near zero to tell whether the crystal would distort.", "The structure's symmetry forbids piezoelectricity.", "For comparison, the crystal was relaxed again and calculated wholly in PBEsol, with a U of 6.2 eV on Ni, without dispersion forces. Its volume there is 5.1% larger, and its space group is P2_1/m. Its gap on the k-mesh is then 2.53 eV. That gives a mean electronic permittivity of 3.31 and a static one of 5.24, with the lowest vibration at 32 cm⁻¹. That relaxation, and any run in PBEsol with phonons or Berry phases, count in this record's times, but not in its values."]}, "run_times": {"this_property": ["r²SCAN+rVV10 finite-difference Γ-point phonons with their ground state (88 atoms, 24 k-points, spin-polarised): 67 min on 16 vCPUs (Intel Xeon).", "r²SCAN+rVV10 single point with Berry-phase polarisation, 71 runs (88 atoms, 36 k-points, spin-polarised): 36 s to 3.2 min each on 16 vCPUs, summing to 1.7 h.", "HSE06 single point (88 atoms, 8 k-points, spin-polarised): 5.1 min on 16 vCPUs (Intel Xeon).", "HSE06 DFPT permittivity and Born charges with their ground state (88 atoms, 8 k-points, further k-points of its own for the field's response, spin-polarised): 16 min on 32 vCPUs (AMD EPYC).", "PBEsol+U single point, 2 runs (88 atoms, spin-polarised): 19 s (20 k-points) and 87 s (56 k-points) on 16 vCPUs (Intel Xeon).", "PBEsol+U relaxation (88 atoms, 20 k-points, spin-polarised, 11 steps): 78 s on 16 vCPUs (Intel Xeon).", "PBEsol+U single point with band energies, 4 runs (88 atoms, 56 k-points, spin-polarised): from 67 s (bands at 10 k-points) to 95 s (bands at 41 k-points) on 16 vCPUs (Intel Xeon), summing to 5.3 min.", "PBEsol+U DFPT Γ-point phonons, permittivity and Born charges with their ground state (88 atoms, 24 k-points, further k-points of its own for the field's response, spin-polarised): 29 min on 16 vCPUs (Intel Xeon).", "Together these used 65 vCPU-hours."]}}